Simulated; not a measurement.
{"formula": "Fe2ZrIn", "space_group": "Pmma", "property": "magnetocrystalline anisotropy and orbital moments", "method": {"name": "r²SCAN with spin–orbit coupling, in the projected form, by second variation, summed by tetrahedra, without the spins' canting", "program": "dft", "known_error": "On 20 ferromagnetic metals in our tests, given their measured structures and orders, it had the measured easy direction for 16 and the anisotropy constant within a factor of two for 10, but another order can reverse its sign. r²SCAN has no unique form for spins that can tilt. On 60 random magnets with small cells, in the DFT code but with smearing, older PAW data and coarser k-meshes, the spin–orbit part in its multicollinear form, which we trust less, differed from the projected form's by a median of 21%, and had the other sign for 6."}, "notes": ["In the calculated order, spins are parallel out to 6.11 Å, and opposed in all of the Fe2–Fe2 pairs at 6.15 Å and in none of the Fe1–Fe1 pairs at 6.33 Å. An element's sites are numbered as they come in the structure. The real crystal's pattern can be another.", "The anisotropy is for 0 K, and includes the dipolar energy. We haven't tested the orbital moments against measurements.", "The remaining notes are on the crystal's structure and ground state.", "r²SCAN puts the magnetic metals Cr, Fe and Co too low in energy beside many of their compounds, so one that has been made can seem unstable, most of all where that element is among its competing phases.", "r²SCAN can give a metal moments that are too large, or that the real one lacks, and can choose the wrong order."], "values": {"anisotropy_constant_MJ_per_m3": 0.16, "anisotropy_energy_meV_per_magnetic_atom": 0.033, "easy_axis": "c", "hard_axis": "a", "direction_is_clear_of_the_k_point_error": true, "orbital_moments_μB": {"spins along c": {"Fe1": 0.05, "Fe2": 0.048, "Zr": -0.014}, "spins along b": {"Fe1": 0.049, "Fe2": 0.054, "Zr": -0.026}}}, "structure": {"cell": {"a": 4.937, "b": 3.962, "c": 6.968}, "sites": [["Fe", "2a", 0, 0, 0], ["Fe", "2f", 0.25, 0.5, 0.0956], ["Zr", "2f", 0.25, 0.5, 0.72], ["In", "2e", 0.25, 0, 0.363]], "relaxed_in": "r²SCAN", "starting_structure": "a calculated one from the Alexandria database"}, "ground_state": {"method": "r²SCAN", "program": "dft", "energy_above_hull_meV_per_atom": 75, "magnetic_order": "antiferromagnetic"}, "notes_on_the_results": {"notes": ["Spin–orbit coupling is added to the collinear state by second variation. In r²SCAN the spin moments within atomic spheres are Fe1 ±2.56, Fe2 ±2.41, Zr ±0.38 μB. The magnetic atoms are taken to be those of Fe1 and Fe2.", "The easiest direction is c. Spins along b cost 0.0330 meV per magnetic atom more, and along a, the hardest, 0.1825. The barrier between the first two is K = 0.155 MJ/m³, to within about 0.028 from the k-points and how they are summed.", "In meV per magnetic atom, the energy along b less that along c is made of +0.184 from spin–orbit coupling in second variation with smearing, −0.004 from removing the smearing and −0.147 from the dipolar fields between the atoms (without a sample's shape). Half the change in each element's spin–orbit energy is Fe +0.242, Zr −0.051, In −0.013. That splits what two elements cause together equally between them, and would add up to the first part if second order were exact.", "Orbital moments are means over a site's atoms, projected on orthogonalised (Löwdin) atomic orbitals, in second variation, and positive where parallel to the atom's spin.", "The dipolar part is summed over the spin density of the run without spin–orbit coupling. It leaves out each atom's field on itself, taking an atom to be all the points that lie nearest to it.", "In its projected form, r²SCAN sees the spin density only along the direction that is being tested, so a tilt of the spins away from that direction has no exchange field. Symmetry lets the spins cant when they lie along some of these directions. The projected form leaves out the energy of that canting, which can exceed the whole anisotropy, and reverse its sign.", "The finest k-mesh has 1,152 points. The directions' energies are summed on it by tetrahedra, which have no smearing but converge more slowly with the k-mesh. The density, the spin and orbital moments and the elements' shares have a Gaussian smearing of 0.1 eV. The PAW data and the cutoff, of 561 eV, are the defaults of the DFT code."]}, "run_times": {"this_property": ["r²SCAN single point (16 atoms, 144 k-points, spin-polarised): 41 s on 8 vCPUs (Intel Xeon).", "NumPy and SciPy, dipolar sum over the spin density: 10 s on 8 vCPUs (Intel Xeon).", "r²SCAN single point with force-theorem magnetic anisotropy, continued from the converged state (16 atoms, 144 k-points, 1,152-point k-mesh for the non-self-consistent bands, spin-polarised): 11 min on 8 vCPUs (Intel Xeon).", "Together these used 92 vCPU-minutes."]}}